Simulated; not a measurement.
{"formula": "C8H10O4", "space_group": "P-1", "property": "effective masses", "method": {"name": "r²SCAN+rVV10 without spin–orbit coupling or phonons, as the bare bands' conductivity masses, averaged over each edge's carriers at 300 K", "program": "The DFT code and BoltzTraP2 26.3.1"}, "notes": ["A carrier's mass is the harmonic mean over directions.", "The distance to the next band is the least at one k-point, among the states within 0.1 eV of the edge.", "Coordinates of k are in the reciprocal axes of the conventional cell.", "The remaining notes are on the crystal's structure and ground state.", "In a crystal of molecules, the gap in r²SCAN+rVV10 was typically 35 to 45% narrower than by G₀W₀ in our tests."], "caution": "Some of these results are doubtful; see the notes after them.", "structure": {"cell": {"a": 5.466, "b": 5.636, "c": 6.57, "alpha": 93.48, "beta": 105.11, "gamma": 95.67}, "sites": [["C", "2i", 0.0652, 0.1536, 0.2718], ["C", "2i", 0.1709, 0.9282, 0.3213], ["C", "2i", 0.3112, 0.6861, 0.8926], ["C", "2i", 0.4053, 0.9039, 0.4444], ["H", "2i", 0.0446, 0.7669, 0.2515], ["H", "2i", 0.2271, 0.5793, 0.9958], ["H", "2i", 0.3021, 0.5782, 0.7466], ["H", "2i", 0.4531, 0.7231, 0.4623], ["H", "2i", 0.5068, 0.7572, 0.9736], ["O", "2i", 0.1724, 0.3566, 0.3223], ["O", "2i", 0.1796, 0.8928, 0.8446]], "relaxed_in": "r²SCAN+rVV10", "starting_structure": "a measured one from the Crystallography Open Database"}, "values": {"electron_mass_mₑ": 2.0, "electron_masses_by_direction_mₑ": {"at 9° from the normal to the bc plane": 0.88, "at 16° from c": 3.0, "at 16° from the normal to the ac plane": 21}, "electron_density_of_states_mass_mₑ": 3.3, "effective_density_of_conduction_states_at_300_K_per_cm3": 1.5e+20, "conduction_bottom_at": "zone-boundary point k = (0.5, 0, −0.5)", "distance_to_the_next_conduction_band_eV": 2.35, "hole_mass_mₑ": 4.7, "hole_masses_by_direction_mₑ": {"at 14° from the normal to the bc plane": 2.4, "at 9° from [01−1]": 6.7, "at 11° from [011]": 14}, "hole_density_of_states_mass_mₑ": 7.8, "effective_density_of_valence_states_at_300_K_per_cm3": 5.4e+20, "valence_top_at": "near k = (0.42, 0.04, −0.31)", "distance_to_the_next_valence_band_eV": 0.06}, "ground_state": {"method": "r²SCAN+rVV10", "program": "dft", "energy_above_hull_meV_per_atom": 245, "magnetic_order": "none"}, "notes_on_the_results": {"notes": ["The valence band comes within 0.02 eV of its top at the zone-boundary point k = (0.5, 0, −0.5) too.", "The remaining notes are on the crystal's structure and ground state.", "Its volume ends 9% smaller than in the measured structure from which it began. The calculation leaves out thermal and zero-point expansion."], "on_the_method": {"known_error": "We have no test on crystals of molecules or on bands as narrow as its holes', whose masses depend strongly on the functional, and whose real carriers often hop as small polarons."}}, "run_times": {"this_property": ["r²SCAN+rVV10 single point with band energies, 6 runs (22 atoms, 48 k-points): from 5 s (bands at 1 k-point) to 22 s (bands at 320 k-points) on 16 vCPUs (Intel Xeon), summing to 69 s.", "BoltzTraP2, band interpolation and Boltzmann transport (22 atoms, 3 bands, 674 irreducible k-points): 10 s on 4 vCPUs (Intel Xeon).", "Together these used 19 vCPU-minutes."]}}